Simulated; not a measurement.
{"formula": "MoO2", "space_group": "P4_2/mnm", "property": "phonon-limited electrical resistivity", "method": {"name": "An attempt at harmonic phonons and their coupling to the electrons by linear response in r²SCAN, without spin–orbit coupling", "program": "dft", "known_error": "In our tests, several metals that have been made had an imaginary phonon in PBEsol, and of the 48 that didn't, three had one in r²SCAN."}, "notes": ["The run wasn't on the structure given, but on the one to which it relaxes again in r²SCAN without moments.", "The remaining notes are on the crystal's structure and ground state.", "A real form can lie above another if it is made at high pressure or temperature. DFT can also misrank two forms, as r²SCAN puts rutile above anatase, and hcp Co above bcc.", "Without a U, r²SCAN can turn an insulating oxide or halide with moments into a metal.", "r²SCAN can give a metal moments that are too large, or that the real one lacks, and can choose the wrong order."], "caution": "The crystal's structure or ground state is in some doubt; see the notes after the results.", "structure": {"cell": {"a": 4.895, "c": 2.764}, "sites": [["Mo", "2a", 0, 0, 0], ["O", "4f", 0.2841, 0.2841, 0]], "relaxed_in": "r²SCAN", "starting_structure": "a calculated one from the Materials Project"}, "values": {"resistivity_300K_microohm_cm": null}, "ground_state": {"method": "r²SCAN", "program": "dft", "energy_above_hull_meV_per_atom": 68, "magnetic_order": "antiferromagnetic"}, "notes_on_the_results": {"notes": ["No value is given. The ground state has moments, which a run in PBEsol didn't keep, and this calculation is of the crystal without them.", "In r²SCAN it has an imaginary harmonic phonon, of 2.9i meV at q = (0, 0, 0.4) in the reciprocal axes of the cell that is given. The crystal may distort, or be held by its atoms' own motion, or the functional may be wrong. A mode this small can also come from too few k-points. In that phonon, Mo has 73% of the atoms' mean square displacement and O 27%. That displacement is 78% along c and 22% in the plane of a and b. Of the mean square motion between Mo and its nearest neighbours (O), 17% is along the bonds and the rest across them. The run stops at the first phonon past about 2.5i meV, so any that it hadn't reached may be more strongly imaginary.", "The remaining notes are on the crystal's structure and ground state.", "The crystal's relaxation moved far from the starting structure.", "The crystal lies 68 meV per atom above another structure of this formula, one from the Materials Project in space group P2_1/c."]}, "run_times": {"this_property": ["r²SCAN single point, 2 runs (6 atoms): 3 s (128 k-points) and 5 s (1,274 k-points) on 4 vCPUs (Intel Xeon).", "r²SCAN relaxation (6 atoms, 576 k-points, 6 steps): 8 s on 4 vCPUs (Intel Xeon).", "r²SCAN relaxation (6 atoms, 1,274 k-points, 5 steps): 7 s on 16 vCPUs (AMD EPYC).", "r²SCAN DFPT electron–phonon coupling with its ground state, Boltzmann resistivity and Eliashberg equations, stopped early after an imaginary phonon (6 atoms, 360 k-points, 45-point q-mesh): 6.9 min on 60 vCPUs (Intel Xeon).", "Together these used 7.0 vCPU-hours."]}}